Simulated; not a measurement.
{"formula": "Ag2GeSeS2", "space_group": "Cmc2_1", "property": "Seebeck coefficient against doping and temperature", "of": {"carriers": "holes"}, "method": {"name": "Boltzmann equation at a constant relaxation time, on r²SCAN's bands with spin–orbit coupling", "program": "The DFT code and BoltzTraP2 26.3.1", "known_error": "In our tests on 18 doped crystals with gaps under 1 eV in r²SCAN, it missed 76 measured coefficients by 24 μV/K in the median, and nine in ten by under 100."}, "notes": ["BoltzTraP2 interpolated the bands from 152 k-points that symmetry leaves distinct, and misses further points near the edges by about 2 meV.", "Each mass is that of one parabolic band with as many holes and the same conductivity or Seebeck coefficient. Those are of the holes alone, and count the undoped crystal's own among them.", "The values without an axis are for grains of all orientations side by side.", "While one sign of carrier conducts, the coefficient depends on how the relaxation time changes with energy, and not on its length. The second set of values has scattering in proportion to the density of states, which in doped crystals missed measurements by more, nearly always falling short, and sometimes had the wrong sign.", "The highest power factor is sought among the dopings of 10¹⁷ to 10²¹ per cm³ that give the coefficient the carriers' own sign, and leave the Fermi level within 0.5 eV of the gap.", "Doping only moves the Fermi level in the static crystal's bands, which is crude at 10²¹ per cm³. Phonon drag and polarons are left out, and whether the crystal can be so doped or so heated isn't calculated.", "The remaining notes are on the crystal's structure and ground state.", "r²SCAN puts Cu's and Ag's filled d levels too high, so such a compound's gap is typically 0.6 to 1.1 eV too narrow, and can close."], "caution": "Some of these results are doubtful; see the notes after them.", "values": {"net_doping_per_cm3": [1e+18, 1e+19, 1e+20, 1e+21], "seebeck_coefficient_microvolt_per_K": {"300 K": [560, 365, 190, 68], "600 K": [674, 479, 286, 122], "900 K": [60, 520, 342, 160]}, "seebeck_coefficient_with_scattering_by_density_of_states_microvolt_per_K": {"300 K": [451, 258, 101, 18], "600 K": [480, 379, 193, 53], "900 K": [-470, 15, 250, 89]}, "seebeck_coefficient_by_axis_microvolt_per_K": {"a": {"300 K": [542, 347, 171, 38], "600 K": [643, 447, 254, 87], "900 K": [89, 492, 311, 134]}, "b": {"300 K": [548, 353, 183, 81], "600 K": [678, 483, 292, 130], "900 K": [61, 526, 349, 166]}, "c": {"300 K": [598, 402, 218, 80], "600 K": [700, 506, 311, 137], "900 K": [41, 536, 359, 171]}}, "conductivity_over_relaxation_time_1e18_per_ohm_m_s": {"300 K": [0.029, 0.28, 2.7, 19], "600 K": [0.022, 0.22, 2.1, 17], "900 K": [0.041, 0.17, 1.7, 14]}, "conductivity_over_relaxation_time_by_axis_1e18_per_ohm_m_s": {"a": {"300 K": [0.037, 0.37, 3.3, 17], "600 K": [0.023, 0.23, 2.2, 14], "900 K": [0.035, 0.16, 1.5, 11]}, "b": {"300 K": [0.024, 0.24, 2.1, 16], "600 K": [0.018, 0.18, 1.7, 14], "900 K": [0.034, 0.14, 1.4, 12]}, "c": {"300 K": [0.025, 0.25, 2.7, 25], "600 K": [0.025, 0.25, 2.5, 23], "900 K": [0.055, 0.22, 2.2, 20]}}, "undoped_seebeck_coefficient_microvolt_per_K": {"600 K": -483, "900 K": -329}, "undoped_seebeck_coefficient_with_scattering_by_density_of_states_microvolt_per_K": {"600 K": -635, "900 K": -408}, "undoped_seebeck_coefficient_by_axis_microvolt_per_K": {"a": {"600 K": -427, "900 K": -311}, "b": {"600 K": -489, "900 K": -330}, "c": {"600 K": -514, "900 K": -340}}, "undoped_conductivity_over_relaxation_time_1e18_per_ohm_m_s": {"600 K": 0.0027, "900 K": 0.064}, "undoped_conductivity_over_relaxation_time_by_axis_1e18_per_ohm_m_s": {"a": {"600 K": 0.0023, "900 K": 0.051}, "b": {"600 K": 0.0023, "900 K": 0.053}, "c": {"600 K": 0.0036, "900 K": 0.087}}, "undoped_carriers_of_each_sign_per_cm3": {"600 K": 1.6e+16, "900 K": 4.4e+17}, "fermi_level_below_the_valence_band_top_eV": {"300 K": [-0.09, -0.03, 0.04, 0.16], "600 K": [-0.26, -0.14, -0.02, 0.14], "900 K": [-0.46, -0.29, -0.11, 0.1]}, "conductivity_mass_in_electron_masses": {"300 K": [0.98, 0.99, 1.0, 1.5], "600 K": [1.3, 1.3, 1.3, 1.7], "900 K": [1.6, 1.6, 1.7, 2.0]}, "seebeck_mass_in_electron_masses": {"300 K": [1.7, 1.7, 1.9, 2.3], "600 K": [2.1, 2.1, 2.1, 2.3], "900 K": [2.2, 2.2, 2.2, 2.2]}, "highest_power_factor_over_relaxation_time_1e10_W_per_m_K2_s": {"300 K": 11, "600 K": 26, "900 K": 37}, "doping_at_that_power_factor_per_cm3": {"300 K": 3e+20, "600 K": 6e+20, "900 K": 9e+20}, "seebeck_coefficient_at_that_power_factor_microvolt_per_K": {"300 K": 132, "600 K": 156, "900 K": 171}, "gap_of_these_bands_eV": 0.78}, "structure": {"cell": {"a": 11.938, "b": 7.113, "c": 6.653}, "sites": [["Ag", "8b", 0.1678, 0.1428, 0], ["Ge", "4a", 0, 0.3344, 0.4588], ["Se", "4a", 0, 0.347, 0.8302], ["S", "8b", 0.1554, 0.1912, 0.3758]], "relaxed_in": "r²SCAN", "starting_structure": "a calculated one, made by putting other elements into a structure from the Materials Project or the Crystallography Open Database and relaxing it with the learned potential PET-OMat"}, "ground_state": {"method": "r²SCAN", "program": "dft", "energy_above_hull_meV_per_atom": 9, "magnetic_order": "none"}, "notes_on_the_results": {"notes": ["The undoped crystal's own electrons and holes change the coefficient by 10 μV/K or more up to 10¹⁹ per cm³ at 900 K, and the second set's often at heavier doping and lower temperature too. Those values hang on the gap, and on giving electrons and holes the same relaxation time. r²SCAN usually makes a gap too narrow. HSE06 gives these bands a gap of 1.45 eV.", "The bands have a gap of 0.78 eV, against a gap of 0.80 eV without spin–orbit coupling.", "Within 0.3 eV of their top, the valence bands have maxima at a point near k = (1, 0.27, 0) (2 valleys, with one spin), at a point near k = (1, 0.27, 0) (2 valleys, with one spin, 0.03 eV lower), at Γ (one valley, 0.06 eV lower), at Γ (one valley, 0.14 eV lower) and further off at other points. Here k is in the reciprocal axes of the conventional cell. Valleys with a barrier of under 15 meV between them count as one. Where the coupling parts the spins, a valley that is named for a point may lie beside it.", "The undoped values hang on the gap, and the coefficient above all on the assumption that electrons and holes have the same relaxation time. At 600 K they hold only for a perfect crystal, since a real one's defects can outnumber so few carriers. At 300 K the gap is too wide for the sums to give them."]}, "run_times": {"this_property": ["r²SCAN+SOC single point with band energies, 4 runs (12 atoms, 72 k-points): from 30 s (bands at 25 k-points) to 68 s (bands at 88 k-points) on 16 vCPUs (AMD EPYC), summing to 3.0 min.", "BoltzTraP2, band interpolation and Boltzmann transport (12 atoms, 16 bands, 152 irreducible k-points): 8 s on 4 vCPUs (AMD EPYC).", "BoltzTraP2, band interpolation and search for valleys (12 atoms, 16 bands, 152 irreducible k-points): 6 s on 4 vCPUs (AMD EPYC).", "Together these used 49 vCPU-minutes."]}}